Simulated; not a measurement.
{"formula": "Tc2SeS3", "space_group": "P-1", "property": "refractive index and optical absorption", "method": {"name": "r²SCAN+rVV10 by independent particles, moved to HSE06's gap, without excitons, local fields, phonons or spin–orbit coupling", "program": "dft", "known_error": "In our tests on 54 crystals with direct gaps over 1.2 eV, it missed the refractive index measured below the gap by 3% on average, while Abbe numbers were about a quarter too high, and absorption near the edge was often only half the measured."}, "notes": ["Local fields would lower the index and the absorption most for light polarised perpendicular to its layers. In our tests on four layered semiconductors, that index less the one within the layers was 0.2 to 0.6 too high, so a large birefringence may be half the real one, and a small one many times too small or of the wrong sign.", "The onsets share the error of HSE06's gap. In our tests on 150 semiconductors to which it gave 1 to 4 eV, HSE06 missed the measured gap by 0.3 eV on average, and was up to about 1 eV too narrow in ionic ones.", "Coordinates of k are in the reciprocal axes of the conventional cell."], "caution": "The crystal's structure or ground state is in some doubt; see the notes after the results.", "values": {"refractive_index_at_long_wavelengths": 3.67, "electronic_permittivity": 13.4, "refractive_index_at_589_nm": 4.67, "refractive_index_at_589_nm_by_polarisation": {"nearly perpendicular to the ab plane": 3.34, "at 54° from a": 5.03, "at 25° from b": 5.45}, "birefringence_at_long_wavelengths": 0.995, "birefringence_at_589_nm": 2.107, "abbe_number": null, "onset_of_direct_absorption_at_1_per_μm_eV": 1.43, "onset_above_band_gap_eV": 0.11, "onset_of_direct_absorption_at_10_per_μm_eV": 1.96, "direct_absorption_at_589_nm_per_μm": 23, "efficiency_of_an_ideal_solar_cell_0.5_μm_thick_by_direct_absorption_percent": 29.7}, "structure": {"cell": {"a": 6.423, "b": 6.57, "c": 6.418, "alpha": 91.08, "beta": 104.39, "gamma": 118.91}, "sites": [["Tc", "2i", 0.0117, 0.2076, 0.0022], ["Tc", "2i", 0.4368, 0.1875, 0.0067], ["Se", "2i", 0.2528, 0.6305, 0.2172], ["S", "2i", 0.2346, 0.8532, 0.7532], ["S", "2i", 0.2402, 0.1106, 0.2806], ["S", "2i", 0.278, 0.3943, 0.7868]], "relaxed_in": "r²SCAN+rVV10", "starting_structure": "a guess, made by putting other elements into another crystal's structure, and relaxing or resizing it with learned potentials"}, "ground_state": {"method": "r²SCAN+rVV10", "program": "dft", "energy_above_hull_meV_per_atom": 5, "magnetic_order": "none"}, "notes_on_the_results": {"notes": ["Every transition is moved up by 0.46 eV, which makes the least direct gap 1.41 eV, as in HSE06. The band gap in HSE06 is 1.32 eV, and without phonons nothing is absorbed between the two.", "The transition across r²SCAN+rVV10's least direct gap, at a point near k = (0.02, −0.14, 0.25), is weak: its Kane energy 2|p|²/m is 0.29 eV, as a mean over polarisations. The first transition at that point whose mean Kane energy is 1 eV or more lies 1.81 eV higher.", "Some polarisation reaches 1 per μm at 1.41 eV, and at 1.74 eV all of them do, a spread of 0.33 eV. The first polarisation lies at 44° from c and the last at 26° from c, 67° apart.", "Up to 8 eV, the mean ε₂, smoothed by 0.1 eV, has peaks of 14 at 2.7 eV and 15 at 4.6 eV.", "Light of 589 nm lies above the direct gap, so the index there is the real part of a complex one, which we haven't tested and which can change fast with the wavelength. The mean index doesn't rise from 656 nm to 486, where it is 4.56 and 4.16, so it has no Abbe number.", "Sunlight (AM1.5G) offers 35.4 mA/cm² above the band gap of 1.32 eV, of which a film 500 nm thick on a mirror, with no reflection at its front, absorbs 31.5 by direct transitions. With only the radiative loss of a perfect absorber with that gap, a film's efficiency would be 29.7%.", "The remaining notes are on the crystal's structure and ground state.", "At its size, the gap in r²SCAN+rVV10 is typically 20 to 40% too narrow, by our tests, and can be under half the real one."]}, "run_times": {"this_property": ["HSE06 single point with band energies (12 atoms, 80 k-points, bands at 8 k-points): 24 s on 16 vCPUs (AMD EPYC).", "HSE06 single point (12 atoms, 80 k-points): 24 s on 16 vCPUs (AMD EPYC).", "r²SCAN+rVV10 single point with independent-particle optics (12 atoms, 180 k-points, 129 bands, k·p interpolation between the k-points): 18 s on 16 vCPUs (AMD EPYC).", "r²SCAN+rVV10 single point with independent-particle optics (12 atoms, 180 k-points, 1 k-point for the optics, 37 empty bands): 14 s on 16 vCPUs (AMD EPYC).", "Together these used 21 vCPU-minutes."]}}